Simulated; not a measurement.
{"formula": "BaMo4O8(PO4)2", "space_group": "I-42m", "property": "point defect", "of": {"defect": "interstitial H"}, "method": {"name": "HSE06 supercell at one k-point, with the atoms held where r²SCAN left them after a search in PBEsol, and corrected for its size", "program": "VASP 6.6.1, with our DFT code for the band gap and the permittivities, and pydefect 0.10.1 for the correction"}, "notes": ["Charges from +1 to −1 were calculated, in a supercell of 92 atoms whose images lie 10.6 Å apart. There, at one mean-value k-point, away from Γ, VASP relaxed twelve defect structures with PBEsol, and then, with r²SCAN, the best at each charge that the defect held. A relaxation stops, often at its first step in the second functional, once it is predicted to gain under 4 meV more in the first or 8 meV in the second, and that gain is counted. One that runs out of steps may have up to 50 meV left. The size correction (after Kumagai and Oba) uses a static permittivity of 7.6 to 9.0 by axis.", "Only its likeliest places were calculated, so a lower one may have been missed. Only the nearest neighbours are listed, so longer bonds may be left out.", "The remaining notes are on the crystal's structure and ground state.", "The gap in r²SCAN is typically 20 to 30% too narrow, by our tests."], "caution": "Some of these results are doubtful; see the notes after them.", "values": {"host_band_gap_eV": 3.21, "stable_charges": [1, 0, -1], "transition_levels": [{"charges": "+1/0", "above_valence_band_eV": 2.2, "below_conduction_band_eV": 1.02}, {"charges": "0/-1", "above_valence_band_eV": 2.97, "below_conduction_band_eV": 0.24}]}, "structure": {"cell": {"a": 7.475, "c": 11.254}, "sites": [["Ba", "2a", 0, 0, 0], ["Mo", "8i", 0.1219, 0.1219, 0.3697], ["P", "4c", 0, 0.5, 0], ["O", "8i", 0.1291, 0.1291, 0.5865], ["O", "8i", 0.1411, 0.1411, 0.2211], ["O", "16j", 0.1144, 0.3744, 0.9222]], "relaxed_in": "r²SCAN", "starting_structure": "a measured one from the Crystallography Open Database"}, "ground_state": {"method": "r²SCAN", "program": "our DFT code", "energy_above_hull_meV_per_atom": 0, "magnetic_order": "none"}, "notes_on_the_results": {"notes": ["VASP then ran HSE06 on three of the defect's structures and on the perfect cell, with the atoms held. Those are the states that were stable in r²SCAN or might become so, and the hybrid hasn't tested any other charge. The valence-band top is the perfect cell's highest level, moved by r²SCAN's step from its k-point to the true top, and the gap of 3.2 eV is HSE06's by our DFT code.", "As the Fermi level rises through the gap, the defect's charge goes from +1 to 0, then −1. (+1/0) lies 2.20 eV above the valence-band top and 1.02 eV below the conduction-band bottom. (0/−1) lies 2.97 eV above the valence-band top and 0.24 eV below the conduction-band bottom.", "Counting from the valence-band top, the study from r²SCAN's energies, in the same gap, has (+1/0) at 2.06 eV; (0/−1) at 2.89 eV.", "At a charge of +1, it has 1 O at 1.07 Å. At a charge of 0, with one unpaired electron and 57% of the atoms' spin on two Mo, it has 1 O at 1.06 Å. At a charge of −1, it has 1 Mo at 1.68 Å.", "In the study in r²SCAN, the last electron at a charge of −1 is bound hardly more deeply, if at all, than one that traps itself in the perfect crystal, which gains 0.57 eV with its self-interaction avoided. So it may belong or pass to the host, and that charge may not be stable. In such a compound of Mo, HSE06's gap may be too wide as well as too narrow, and the levels' depths err with it."], "on_the_method": {"known_error": "This sort of defect wasn't checked systematically, but donors' levels deeper than 0.1 eV were 0.3 eV from measured ones on average, and anion vacancies' 0.5 eV."}}, "run_times": {"this_property": ["Our DFT code, r²SCAN single point (23 atoms, 3×3×3 k-mesh): 10 s on 4 vCPUs (AMD EPYC).", "Our DFT code, HSE06 single point with band energies (23 atoms, 3×3×3 k-mesh, bands at 5 k-points): 2.1 min on 16 vCPUs (AMD EPYC).", "Our DFT code, r²SCAN single point with band energies (23 atoms, 75 k-points, bands at 4 k-points): 17 s on 4 vCPUs (AMD EPYC).", "Our DFT code, r²SCAN DFPT Γ-point phonons, permittivity and Born charges with their ground state (23 atoms, 75 k-points, further k-points of its own for the field's response): 71 s on 16 vCPUs (AMD EPYC).", "pydefect, finite-size charge corrections, 15 runs: 2 to 4 s each on 4 vCPUs (AMD EPYC), summing to 43 s.", "Its runs, timed or not, include those on the perfect crystal, and the semilocal search for the defect's structures."]}}